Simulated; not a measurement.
{"formula": "Ta2VO6", "space_group": "P-31m", "property": "shifts of the vibrations at Γ with pressure", "method": {"name": "harmonic modes at Γ, from force constants by displacements in r²SCAN+U, in cells with 2% less and more volume, with the shape and atoms relaxed, in the same magnetic order", "program": "The DFT code, with our own scripts for the modes and their slopes", "known_error": "We haven't tested a magnet's slopes against measurement, but in 14 insulators without moments, half of 62 measured slopes, all under 10 cm⁻¹ per GPa, were met within 0.4."}, "notes": ["A Grüneisen parameter is −d ln ν/d ln V, and a slope is that times the frequency over the bulk modulus, both at zero pressure and 0 K.", "A line whose frequency is imaginary or zero is given no shift.", "Polar modes are taken at their transverse frequencies.", "A negative frequency is an imaginary one.", "The values leave out spin–orbit coupling.", "The remaining notes are on the crystal's structure and ground state.", "In our tests on oxides, the gap in r²SCAN with a U missed measured ones by 0.5 eV on average, and was about as often too wide as too narrow.", "r²SCAN+U can choose the wrong magnetic order, or give one to a crystal that really has none."], "caution": "Some of these results are doubtful; see the notes after them.", "values": {"highest_mode_slope_cm-1_per_GPa": null, "highest_mode_gruneisen_parameter": null, "least_gruneisen_parameter_of_modes_from_50_cm-1": null, "modes": [{"frequency_cm-1": -41, "symmetry": "A2g", "allowed_in": "neither Raman nor infrared", "gruneisen_parameter": null, "slope_cm-1_per_GPa": null, "kinetic_energy_and_motion": "Ta 100%"}, {"frequency_cm-1": 214, "symmetry": "Eu", "allowed_in": "infrared", "gruneisen_parameter": null, "slope_cm-1_per_GPa": null, "kinetic_energy_and_motion": "V 54%, Ta 24%, O 22%"}, {"frequency_cm-1": 224, "symmetry": "A2u", "allowed_in": "infrared", "gruneisen_parameter": null, "slope_cm-1_per_GPa": null, "kinetic_energy_and_motion": "V 81%, O 16%"}, {"frequency_cm-1": 239, "symmetry": "Eg", "allowed_in": "Raman", "gruneisen_parameter": null, "slope_cm-1_per_GPa": null, "kinetic_energy_and_motion": "Ta 71%, O 29%"}, {"frequency_cm-1": 247, "symmetry": "Eu", "allowed_in": "infrared", "gruneisen_parameter": null, "slope_cm-1_per_GPa": null, "kinetic_energy_and_motion": "O 61%, V 36%"}, {"frequency_cm-1": 271, "symmetry": "A2u", "allowed_in": "infrared", "gruneisen_parameter": null, "slope_cm-1_per_GPa": null, "kinetic_energy_and_motion": "O 80%"}, {"frequency_cm-1": 285, "symmetry": "Eg", "allowed_in": "Raman", "gruneisen_parameter": null, "slope_cm-1_per_GPa": null, "kinetic_energy_and_motion": "O 73%, Ta 27%"}, {"frequency_cm-1": 381, "symmetry": "A1g", "allowed_in": "Raman", "gruneisen_parameter": null, "slope_cm-1_per_GPa": null, "kinetic_energy_and_motion": "O 100%"}, {"frequency_cm-1": 419, "symmetry": "A2g", "allowed_in": "neither Raman nor infrared", "gruneisen_parameter": null, "slope_cm-1_per_GPa": null, "kinetic_energy_and_motion": "O 100%; stretches Ta–O"}, {"frequency_cm-1": 428, "symmetry": "Eu", "allowed_in": "infrared", "gruneisen_parameter": null, "slope_cm-1_per_GPa": null, "kinetic_energy_and_motion": "O 99%; stretches Ta–O"}, {"frequency_cm-1": 508, "symmetry": "A2u", "allowed_in": "infrared", "gruneisen_parameter": null, "slope_cm-1_per_GPa": null, "kinetic_energy_and_motion": "O 85%, Ta 15%; stretches Ta–O"}, {"frequency_cm-1": 524, "symmetry": "Eg", "allowed_in": "Raman", "gruneisen_parameter": null, "slope_cm-1_per_GPa": null, "kinetic_energy_and_motion": "O 100%; stretches Ta–O"}, {"frequency_cm-1": 542, "symmetry": "Eu", "allowed_in": "infrared", "gruneisen_parameter": null, "slope_cm-1_per_GPa": null, "kinetic_energy_and_motion": "O 99%; stretches Ta–O"}, {"frequency_cm-1": 632, "symmetry": "Eg", "allowed_in": "Raman", "gruneisen_parameter": null, "slope_cm-1_per_GPa": null, "kinetic_energy_and_motion": "O 98%; stretches Ta–O"}, {"frequency_cm-1": 699, "symmetry": "A1g", "allowed_in": "Raman", "gruneisen_parameter": null, "slope_cm-1_per_GPa": null, "kinetic_energy_and_motion": "O 100%; stretches Ta–O"}, {"frequency_cm-1": 735, "symmetry": "A1u", "allowed_in": "neither Raman nor infrared", "gruneisen_parameter": null, "slope_cm-1_per_GPa": null, "kinetic_energy_and_motion": "O 100%; stretches Ta–O"}], "bulk_modulus_GPa": 126, "percent_change_of_axes_for_1_percent_of_volume": {"a": 0.16, "c": 0.69}}, "structure": {"cell": {"a": 5.214, "c": 4.507}, "sites": [["Ta", "2c", "1/3", "2/3", 0], ["V", "1b", 0, 0, 0.5], ["O", "6k", 0.3531, 0, 0.2332]], "relaxed_in": "r²SCAN+U (U = 1 eV on V)", "starting_structure": "a calculated one from the Alexandria database"}, "ground_state": {"method": "r²SCAN+U", "program": "dft", "energy_above_hull_meV_per_atom": 88, "magnetic_order": "antiferromagnetic"}, "notes_on_the_results": {"notes": ["An imaginary frequency means that in r²SCAN+U the crystal would distort along that vibration. Moving the atoms along the vibration at 41i cm⁻¹ would lower the space group to P-3.", "No shift counts as a value, since the structure is unstable as calculated.", "Its harmonic spectrum, by frozen waves, has a mode of 41i cm⁻¹ at Γ, so the crystal may distort at 0 K, and all of this is for the undistorted structure.", "The remaining notes are on the crystal's structure and ground state.", "The crystal lies 88 meV per atom above another structure of this formula, a measured one (COD 1001151) in space group P4_2/mnm."]}, "run_times": {"this_property": ["r²SCAN+U relaxation in a fixed cell, 5 runs (18 atoms, 196 k-points, spin-polarised): from 16 s (2 steps) to 24 s (3 steps) on 16 vCPUs (AMD EPYC), summing to 94 s.", "r²SCAN+U finite-difference Γ-point phonons with their ground state, 3 runs (18 atoms, 75 k-points, spin-polarised): 84 s to 3.9 min each on 16 vCPUs, summing to 6.7 min.", "Together these used 2.2 vCPU-hours."]}}